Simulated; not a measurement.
{"formula": "GdCmZr2O7", "space_group": "Imma", "property": "band gap", "method": {"name": "HSE06, without phonons or spin–orbit coupling, but for the values that name the coupling", "program": "dft", "known_error": "We have no test on such magnets, and in our tests on four magnetic dioxides of actinides HSE06 missed the measured gap by 0.3 eV on average."}, "notes": ["That is with the moments along c, and is only an estimate, since a magnet's band edges may be other states in the two methods.", "Coordinates of k are in the reciprocal axes of the conventional cell.", "The remaining notes are on the crystal's structure and ground state.", "Nearly all the compounds of Cm from which the hull is built are copies of like elements' compounds, so a missing competing phase is likelier than usual.", "r²SCAN can choose the wrong magnetic order, or give one to a crystal that really has none."], "values": {"band_gap_eV": 4.2, "gap_type": "indirect", "valence_top_at": "zone-boundary point k = (0.5, 0.5, 0)", "conduction_bottom_at": "Γ", "least_direct_gap_eV": 4.44, "least_direct_gap_at": "Γ", "band_gap_with_spin_orbit_eV": 3.88}, "structure": {"cell": {"a": 7.51, "b": 7.514, "c": 10.627}, "sites": [["Gd", "4a", 0, 0, 0], ["Cm", "4c", 0.25, 0.25, 0.25], ["Zr", "4b", 0, 0, 0.5], ["Zr", "4d", 0.25, 0.25, 0.75], ["O", "4e", 0, 0.25, 0.1207], ["O", "4e", 0, 0.25, 0.4135], ["O", "4e", 0, 0.25, 0.8361], ["O", "16j", 0.2121, 0.0392, 0.6244]], "relaxed_in": "r²SCAN", "starting_structure": "a guess, made by putting other elements into another crystal's structure, with its cell estimated from like compounds, by learned potentials and a fit to DFT's volumes"}, "ground_state": {"method": "r²SCAN", "program": "dft", "energy_above_hull_meV_per_atom": 10, "band_gap_eV": 2.91, "band_gap_with_spin_orbit_eV": 2.58, "magnetic_order": "antiferromagnetic"}, "notes_on_the_results": {"notes": ["The gap with spin–orbit coupling is HSE06's, less the 0.32 eV that the coupling takes from the gap in r²SCAN on this structure."]}, "run_times": {"this_property": ["HSE06 single point with band energies (22 atoms, 3×3×3 k-mesh, bands at 6 k-points, spin-polarised): 8.8 min on 16 vCPUs (Intel Xeon)."]}}